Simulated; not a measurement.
{"formula": "CoGeTeO6", "space_group": "P-31c", "property": "band gap and magnetic moments under pressure", "method": {"name": "r²SCAN+U (U = 2.3 eV on Co), from cells of slightly less and more volume with the shape and atoms relaxed, at 0 K", "program": "dft", "known_error": "In our tests of r²SCAN on nine mostly stiff crystals without moments, the gap's dE/d ln V was on average 1.0 eV from the measured one and its dE/dP 7 meV per GPa, though a soft crystal's error per GPa can be many times that, and those tests say nothing of a magnet's slopes."}, "notes": ["The slopes leave out spin–orbit coupling, which can change them.", "The remaining notes are on the crystal's structure and ground state.", "In our tests on oxides, the gap in r²SCAN with a U missed measured ones by 0.5 eV on average, and was about as often too wide as too narrow.", "r²SCAN+U can choose the wrong magnetic order, or give one to a crystal that really has none."], "caution": "Some of these results are doubtful; see the notes after them.", "values": {"gap_slope_with_pressure_meV_per_GPa": 6.1, "gap_slope_with_log_volume_eV": -0.88, "least_direct_gap_slope_with_log_volume_eV": -0.35, "log_moment_slope_with_log_volume": 0.01, "hydrostatic_bulk_modulus_GPa": 143}, "structure": {"cell": {"a": 4.988, "c": 9.003}, "sites": [["Co", "2b", 0, 0, 0], ["Ge", "2c", "1/3", "2/3", 0.25], ["Te", "2d", "2/3", "1/3", 0.25], ["O", "12i", 0.0049, 0.3599, 0.1346]], "relaxed_in": "r²SCAN+U (U = 2.3 eV on Co)", "starting_structure": "a calculated one from the Alexandria database"}, "ground_state": {"method": "r²SCAN+U", "program": "dft", "energy_above_hull_meV_per_atom": 16, "band_gap_eV": 2.71, "band_gap_with_spin_orbit_eV": 2.71, "magnetic_order": "antiferromagnetic"}, "notes_on_the_results": {"notes": ["With 2% less and more volume (steps of 0.02 in ln V), and the shape and atoms relaxed, in the same magnetic order, the pressure changes by +3.02 and −2.72 GPa, which is a bulk modulus of 143 GPa. Each 1% of volume changes a by 0.20% and c by 0.61%.", "The r²SCAN+U gap changes by +17 meV when squeezed and by −18 meV when stretched, so dE/d ln V is −0.88 eV and dE/dP is 6.1 meV per GPa.", "The least direct gap changes by +8 meV when squeezed and by −6 meV when stretched, so its dE/d ln V is −0.35 eV and its dE/dP is 2.4 meV per GPa.", "The integral of the spin density's size, which is 0.33 μB per atom, changes by −0.01% when squeezed and by +0.01% when stretched, so d ln m/d ln V is 0.01.", "A slope of under 1 eV in the volume is within the method's error, so even its sign is unsure."]}, "run_times": {"this_property": ["r²SCAN+U relaxation in a fixed cell, 5 runs (18 atoms, 256 k-points, spin-polarised): from 20 s (3 steps) to 39 s (4 steps) on 16 vCPUs (AMD EPYC), summing to 2.2 min.", "r²SCAN+U single point with band energies, 3 runs (18 atoms, 256 k-points, bands at 30 k-points, spin-polarised): 21 to 22 s each on 16 vCPUs (AMD EPYC), summing to 65 s.", "Together these used 53 vCPU-minutes."]}}